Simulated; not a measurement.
{"title": "First ligand exchange, on hydroxylated rutile SnO₂(110), with 4.7 terminal OH and 4.7 bridging OH per nm²: Sn(tBu)(NMe₂)₃ binds at O–H and loses NMe₂ as HNMe₂", "sort": "first ligand exchange", "process": "Steps of this sort occur in a precursor's half-cycle of atomic layer deposition. These molecules and this surface are one of many combinations that were calculated for comparison, and need not be a working process.", "equation": "O–H* + Sn(tBu)(NMe₂)₃ → O–Sn(tBu)(NMe₂)₂* + HNMe₂", "notation": "A star marks what is bound to the surface. tBu is tert-butyl and NMe₂ is dimethylamido.", "surface": "hydroxylated rutile SnO₂(110), with 4.7 terminal OH and 4.7 bridging OH per nm²", "molecules": ["Sn(tBu)(NMe₂)₃, (tert-butyl)tris(dimethylamido)tin", "HNMe₂, dimethylamine"], "series": [{"series": "on several surfaces: Sn(tBu)(NMe₂)₃ binds at X–H and loses NMe₂ as HNMe₂", "what_changes": "the surface", "here": "hydroxylated rutile SnO₂(110), with 4.7 terminal OH and 4.7 bridging OH per nm²"}, {"series": "on hydroxylated rutile SnO₂(110), with 4.7 terminal OH and 4.7 bridging OH per nm²: a precursor of Sn binds at O–H and loses NMe₂ as HNMe₂", "what_changes": "the rest of the precursor", "here": "Sn(tBu)(NMe₂)₃"}, {"series": "on hydroxylated rutile SnO₂(110), with 4.7 terminal OH and 4.7 bridging OH per nm²: Sn(tBu)(NMe₂)₃ binds at O–H and loses L as HL", "what_changes": "which ligand L reacts", "here": "NMe₂"}, {"series": "on hydroxylated rutile SnO₂(110), with 4.7 terminal OH and 4.7 bridging OH per nm²: Sn(tBu)(NMe₂)₃ loses one NMe₂ after another, the first as it arrives from the gas", "what_changes": "the number of ligands already lost", "here": 0}], "method": {"slab": "The slab was cut from the bulk crystal, with 4 trilayers, of which the lowest 2 are held. Water was split on it, at places that were sought with the learned potential PET-MAD and ranked in r²SCAN+rVV10. Its back has the same ending, which is held too. The cell has r²SCAN+rVV10's own lattice constants. Binding on this face changes with the number of layers. On the bare slab, split water is bound about 0.1 eV (6%) more weakly than with five or six. For this record DFT relaxed all but the 90 held atoms of the slab's 180 (Sn₄₈H₂₄O₁₀₈), in a periodic cell of 11.71 by 11.71 Å at 70° (1.29 nm²) that is 35 Å high.", "dft": "Plane-wave PAW DFT in our DFT code, with a cutoff of 540 eV (around which the plane waves fade out), the Γ point alone, Gaussian smearing of 0.01 eV and a dipole correction. Each gas is one molecule in a box, at the same cutoff. Structures were converged on r²SCAN+rVV10's own forces, to 0.03 eV/Å unless a doubt says otherwise, by our optimiser, in which a learned potential only chooses the next point. Each energy is then a single point with a search for lower electronic states, magnetic ones included. The values in HSE06-D3(BJ), rev-vdW-DF2 and RPBE are such single points on r²SCAN+rVV10's structures, and not those methods' own minima or saddles. RPBE has no dispersion term, so can put a state that dispersion binds, as it does a large adsorbed molecule, far too high.", "search": "Paths were searched with the potential PET-MAD (PET-MAD-S 1.6, learned from r²SCAN without spin), with D3(BJ) added. From 28 choices of reacting atoms it relaxed 224 poses with the bonds half made, tried to climb from 32 of them to saddles, and drove the bonds from 20 other starts, and found 16 paths, repeats included. The choices were of these sorts: at an OH bonded to one Sn, with that group's own hydrogen; at an OH bonded to two Sn, with that group's own hydrogen; at an OH bonded to two Sn, with the proton of a neighbour, an OH bonded to one Sn; at an OH bonded to one Sn, with the proton of a neighbour, an OH bonded to one Sn; at an OH bonded to one Sn, with the proton of a neighbour, an OH bonded to two Sn; at an OH bonded to two Sn, with the proton of a neighbour, an OH bonded to two Sn; at an OH bonded to two Sn, with that group's own hydrogen, from a start that also touches an OH bonded to one Sn; at an OH bonded to one Sn, with that group's own hydrogen, from a start that also touches an OH bonded to two Sn; and 3 more. A second learned potential made 184 further searches for saddles and relaxed 200 poses of the adsorbed gas. 2 of the lowest paths were then tried in DFT. The record gives one that runs downhill from the gas if there is one, and otherwise the lowest, preferring those without side reactions. A lower path, or another reaction altogether, may exist. Any barrier between the gas and the path's start wasn't searched for in DFT.", "zero_point_terms": "They are harmonic, from the vibrations of 20 atoms at and around the reacting bonds, with all the others held. Each is for r²SCAN+rVV10's own states, and needn't suit a method whose value is between others. None is given for a value whose free molecule isn't wholly among those atoms.", "warnings": "The optimiser's points go through the program's interface for dynamics, which can warn of a trajectory's energy whenever the search jumps to an unrelated structure. A real change of electronic state at a given structure shows against its single point, and is then listed as a doubt."}, "known_errors": ["This sort of step missed our check against measurements. Against 4 measured apparent activation energies, of silanes with silica's OH and of water with Al–CH₃, with zero-point terms added, r²SCAN+rVV10 was off by 0.27 eV on average (31% of their mean size), and too low in 2. On the same structures the error was 0.26 eV (30%) in HSE06-D3(BJ), 0.28 eV (33%) in rev-vdW-DF2, 0.48 eV (56%) in RPBE. Of 5 differences over 0.3 eV between those cases, r²SCAN+rVV10 had the right sign in 3, and was off by 0.45 eV (55%) on average. One reference was measured in supercritical CO₂, and one is our slope through two measured rates. No barrier of a metal precursor, or on a nitride, was checked. As a rough test of energies, one molecule's ligand exchanges in r²SCAN+rVV10 released this share of a whole cycle's measured heat, which includes the film's condensation: 72% for Al₂O₃.", "In 97 random steps of this kind, searched with one potential, a second search with twice the tries found a path more than 0.1 eV lower, or one with no barrier, in 16, where barriers averaged 0.9 eV. Three slower ones hadn't ended, and neither search can find a mechanism that wasn't among its routes.", "On our structures, mostly of non-metals, VASP's single points repeated 133 of r²SCAN+rVV10's barriers to 0.008 eV on average (1% of their mean size), and 159 reaction energies to 0.012 eV (1%). A finer k-mesh moved such values by under 0.01 eV on average (under 1%), and by 0.17 eV at most.", "Energies are electronic ones, extrapolated to no smearing, with no zero-point, thermal or entropy terms and no spin–orbit coupling. They hold for this slab and coverage, and the slab's size wasn't varied for this case."], "reacting_bonds": {"site_and_mechanism": "at an OH bonded to one Sn, with the proton of a neighbour, an OH bonded to two Sn", "bonds_to_form": ["H167–N205", "Sn181–O174"], "bonds_to_break": ["O161–H167"], "bonds_free_to_break_or_stay": ["Sn181–N205"]}, "outcome": "No barrier was found along this path. DFT followed it downhill to the reacted state. It starts 0.42 eV below the reactants apart, with the gas's nearest atom 2.6 Å from one of the surface's. The gas can also stay whole, as the adsorbed complex, and the barrier from that is unknown. The path's largest rise is from the path's end to the products apart.", "values": [{"quantity": "barrier from the path's start to its end", "definition": "No saddle was found, in r²SCAN+rVV10. The other methods didn't test that.", "eV": {"r²SCAN+rVV10": 0.0}}, {"quantity": "largest rise", "definition": "Each method's own largest rise from one state to a later one, between the reactants and the products, among the states that it calculated, but for the adsorbed complex. In r²SCAN+rVV10 it's from the path's end to the products apart.", "eV": {"r²SCAN+rVV10": 0.92, "HSE06-D3(BJ)": 0.74, "rev-vdW-DF2": 0.76, "RPBE": 0.4}, "agreement": "The slab's 3 methods with dispersion span 0.18 eV, or 20% of r²SCAN+rVV10's value.", "zero_point_term_to_add_eV": {"r²SCAN+rVV10": -0.09}}, {"quantity": "adsorption energy", "definition": "The energy of the adsorbed complex less that of the reactants apart. It's negative where the gas binds, before it reacts. Only places near the reacting sites were searched.", "eV": {"r²SCAN+rVV10": -1.08, "HSE06-D3(BJ)": -1.09, "rev-vdW-DF2": -0.97, "RPBE": 0.42}, "agreement": "The slab's 3 methods with dispersion agree on the sign, and span 0.12 eV, or 11% of r²SCAN+rVV10's value. RPBE, without dispersion, has the opposite sign to r²SCAN+rVV10."}, {"quantity": "reaction energy", "definition": "The energy of the products apart less that of the reactants apart. It's negative where the step releases energy. The surface after was relaxed from this path's end, and may not be in its lowest form.", "eV": {"r²SCAN+rVV10": -0.88, "HSE06-D3(BJ)": -1.0, "rev-vdW-DF2": -0.78, "RPBE": 0.02}, "agreement": "The slab's 3 methods with dispersion agree on the sign, and span 0.22 eV, or 25% of r²SCAN+rVV10's value."}, {"quantity": "reaction energy to the lowest product found", "definition": "The same equation's energy, to the lowest product of a separate search over sites and conformers, which a learned potential proposed and DFT relaxed. No path to that product was calculated. This case's series take this value. Its route or site, before it relaxed: at an OH bonded to one Sn, with that group's own hydrogen. In it O174 is bonded to Sn181 and Sn144; Sn181 is bonded to O174, N214, N205 and C183.", "eV": {"r²SCAN+rVV10": -1.27, "HSE06-D3(BJ)": -1.34, "rev-vdW-DF2": -1.12, "RPBE": -0.01}, "agreement": "The slab's 3 methods with dispersion agree on the sign, and span 0.22 eV, or 17% of r²SCAN+rVV10's value."}, {"quantity": "reaction energy before anything leaves", "definition": "The energy of the path's end less that of the reactants apart.", "eV": {"r²SCAN+rVV10": -1.8, "HSE06-D3(BJ)": -1.74, "rev-vdW-DF2": -1.54, "RPBE": 0.4}, "agreement": "The slab's 3 methods with dispersion agree on the sign, and span 0.26 eV, or 14% of r²SCAN+rVV10's value. RPBE, without dispersion, has the opposite sign to r²SCAN+rVV10."}, {"quantity": "desorption energy of what leaves", "definition": "The energy of the products apart less that of the path's end. It includes the surface's relaxation afterwards, and no barrier to it was searched for.", "eV": {"r²SCAN+rVV10": 0.92, "HSE06-D3(BJ)": 0.74, "rev-vdW-DF2": 0.76, "RPBE": -0.38}, "agreement": "The slab's 3 methods with dispersion agree on the sign, and span 0.18 eV, or 20% of r²SCAN+rVV10's value. RPBE, without dispersion, has the opposite sign to r²SCAN+rVV10.", "zero_point_term_to_add_eV": {"r²SCAN+rVV10": -0.09}}], "notes": ["DFT's first path had no barrier, and ended on the surface, before anything left, at -1.80 eV from the reactants apart in r²SCAN+rVV10. It then tried the proposed paths whose products the potential put lower. That gave a path whose saddles and end reach -1.80 eV, and whose last energy, with any further reactions, is -0.88 eV. It was less sound or not clearly better, so this record gives the first. The first's last energy is -0.88 eV."], "states": {"about": "All of these are r²SCAN+rVV10's, unless a key names another method. An atom's number is its place in the cell, and a bonded neighbour is any atom within about 1.3 times the sum of the covalent radii, which at a saddle can be a mere contact. Energies count from the surface before the step, with any arriving gas far away. Stiff vibrations are the harmonic ones above 1300 cm⁻¹, of the atoms around the reacting bonds alone. A slab's gap and edges are those of the whole thin slab at its k-points, surface states and underside included, so they aren't the material's own. Where a molecule has no bound empty level, its LUMO is a state of its box. The dipole is the whole cell's, and is positive where its positive end is on top.", "in_order": [{"state": "the surface before the step", "is": "a minimum", "lengths_Å": {"O161–H167": 1.0}, "stiff_vibrations_per_cm": [3002, 3734], "bonded_neighbours_Å": {"O161": "H167 1.00, Sn150 2.10, Sn147 2.11", "H167": "O161 1.00", "O174": "H175 0.97, Sn144 2.02"}, "bader_charges_e": {"O161": -1.27, "H167": 0.64, "O174": -1.24}, "gap_eV": {"r²SCAN+rVV10": 2.29, "HSE06-D3(BJ)": 3.39}, "band_edges_from_the_vacuum_eV": {"r²SCAN+rVV10": {"highest_filled": -7.49, "lowest_empty": -5.2}, "HSE06-D3(BJ)": {"highest_filled": -8.39, "lowest_empty": -5.0}}, "dipole_e_Å": -0.01}, {"state": "the arriving gas", "is": "a molecule of SnC₁₀H₂₇N₃", "lengths_Å": {"Sn181–N205": 2.03}, "bonded_neighbours_Å": {"Sn181": "N205 2.03, N196 2.04, N214 2.05, C183 2.19", "N205": "C204 1.45, C206 1.45, Sn181 2.03"}, "bader_charges_e": {"Sn181": 1.97, "N205": -1.25}, "homo_lumo_gap_eV": {"r²SCAN+rVV10": 4.04, "HSE06-D3(BJ)": 4.73}}, {"state": "the adsorbed complex", "is": "a minimum off the path, the lowest that was found with the gas whole, which may lie at another site", "energy_eV": -1.08, "lengths_Å": {"Sn181–N205": 2.08, "N205–H180": 1.76, "N196–H176": 2.07}, "bonded_neighbours_Å": {"H176": "O169 0.98", "H180": "O171 1.00", "Sn181": "N214 2.03, N196 2.06, N205 2.08, C183 2.20", "N196": "C197 1.46, C195 1.46, Sn181 2.06", "N205": "C206 1.46, C204 1.47, Sn181 2.08"}, "bader_charges_e": {"H176": 0.61, "H180": 0.62, "Sn181": 1.93, "N196": -1.21, "N205": -1.19, "sum over the atoms from the gas": 0.11}, "gap_eV": {"r²SCAN+rVV10": 0.35, "HSE06-D3(BJ)": 1.13}, "dipole_e_Å": 0.64}, {"state": "the path's start", "is": "no minimum, but the point from which DFT's free relaxation began, as the potential's search placed it", "energy_eV": -0.42, "lengths_Å": {"H167–N205": 3.53, "Sn181–O174": 4.28, "O161–H167": 1.0, "Sn181–N205": 2.04}}, {"state": "the path's end", "is": "a minimum", "energy_eV": -1.8, "lengths_Å": {"H167–N205": 1.04, "Sn181–O174": 2.47, "O161–H167": 1.81, "Sn181–N205": 2.21}, "bonded_neighbours_Å": {"O161": "Sn150 2.00, Sn147 2.01", "H167": "N205 1.04", "O174": "H175 0.97, Sn144 2.09, Sn181 2.47", "Sn181": "N214 2.05, N196 2.09, N205 2.21, C183 2.22, O174 2.47", "N205": "H167 1.04, C206 1.48, C204 1.48, Sn181 2.21"}, "bader_charges_e": {"O161": -1.27, "H167": 0.49, "O174": -1.25, "Sn181": 1.97, "N205": -1.15}, "gap_eV": {"r²SCAN+rVV10": 0.53, "HSE06-D3(BJ)": 1.38}, "dipole_e_Å": 0.79}, {"state": "the surface after the step", "is": "a minimum", "lengths_Å": {"Sn181–O174": 2.05}, "stiff_vibrations_per_cm": [1355, 3232], "bonded_neighbours_Å": {"O161": "Sn150 1.98, Sn147 1.98", "O174": "H175 0.99, Sn181 2.05, Sn144 2.17", "Sn181": "N196 2.03, N214 2.04, O174 2.05, C183 2.20"}, "bader_charges_e": {"O161": -1.24, "O174": -1.28, "Sn181": 1.98}, "gap_eV": {"r²SCAN+rVV10": 0.8, "HSE06-D3(BJ)": 1.65}, "band_edges_from_the_vacuum_eV": {"r²SCAN+rVV10": {"highest_filled": -4.81, "lowest_empty": -4.01}, "HSE06-D3(BJ)": {"highest_filled": -5.45, "lowest_empty": -3.8}}, "dipole_e_Å": 0.84}, {"state": "the leaving gas", "is": "a molecule of C₂H₇N", "lengths_Å": {"H167–N205": 1.01}, "bonded_neighbours_Å": {"H167": "N205 1.01", "N205": "H167 1.01, C204 1.45, C206 1.45"}, "bader_charges_e": {"H167": 0.34, "N205": -1.03}, "homo_lumo_gap_eV": {"r²SCAN+rVV10": 5.15, "HSE06-D3(BJ)": 5.61}}]}, "structures": {"about": "Positions in Å of the reacting groups and the atoms that hold them, with the vacuum along +z. The slab is periodic in its plane, so two bonded atoms may be printed a cell apart. The minima and saddles are r²SCAN+rVV10's.", "the path's start": "Sn144 5.90 8.30 18.52; Sn147 2.68 10.12 18.45; Sn150 5.30 11.96 18.45; O161 4.08 10.91 19.81; H167 4.61 10.18 20.25; O174 5.65 8.76 20.48; H175 5.08 8.11 20.90; Sn181 5.74 8.80 24.76; C182 5.27 5.93 23.56; C183 5.12 6.70 24.87; C184 6.00 6.09 25.96; C185 3.67 6.67 25.34; H186 6.30 5.88 23.22; H187 4.92 4.90 23.71; H188 4.66 6.36 22.75; H189 5.84 6.58 26.92; H190 5.75 5.03 26.08; H191 7.07 6.14 25.74; H192 3.39 5.63 25.58; H193 2.98 7.02 24.57; H194 3.52 7.27 26.24; C195 6.87 9.21 27.59; N196 5.83 9.56 26.66; C197 4.66 10.09 27.31; H198 7.25 10.09 28.13; H199 7.72 8.76 27.06; H200 6.54 8.48 28.35; H201 3.89 10.34 26.57; H202 4.89 11.02 27.86; H203 4.21 9.39 28.03; C204 3.08 9.92 23.73; N205 4.51 10.11 23.78; C206 4.88 11.50 23.98; H207 2.83 8.90 23.44; H208 2.65 10.58 22.97; H209 2.55 10.14 24.68; H210 4.37 12.13 23.25; H211 5.96 11.63 23.84; H212 4.62 11.90 24.98; C213 8.45 10.18 24.69; N214 7.61 9.19 24.05; C215 8.39 8.16 23.39; H216 7.84 10.88 25.27; H217 9.01 10.75 23.94; H218 9.19 9.73 25.38; H219 8.99 7.56 24.09; H220 7.75 7.49 22.81; H221 9.10 8.62 22.68", "the path's end": "Sn144 5.91 8.29 18.57; Sn147 2.72 10.16 18.48; Sn150 5.26 11.93 18.49; O161 4.04 10.98 19.76; H167 4.70 10.23 21.26; O174 5.67 8.27 20.65; H175 4.88 7.70 20.72; Sn181 5.91 8.67 23.07; C182 5.54 5.61 22.31; C183 5.26 6.57 23.44; C184 6.06 6.17 24.68; C185 3.77 6.60 23.79; H186 6.59 5.61 22.00; H187 5.30 4.59 22.65; H188 4.93 5.80 21.43; H189 5.86 6.81 25.53; H190 5.78 5.15 24.95; H191 7.14 6.17 24.49; H192 3.47 5.60 24.13; H193 3.16 6.86 22.93; H194 3.55 7.30 24.60; C195 6.95 9.14 25.90; N196 5.89 9.50 24.98; C197 4.72 9.91 25.73; H198 7.40 10.03 26.37; H199 7.76 8.60 25.40; H200 6.60 8.50 26.72; H201 3.90 10.17 25.07; H202 4.94 10.80 26.34; H203 4.36 9.13 26.42; C204 3.13 10.00 22.46; N205 4.58 10.25 22.30; C206 4.96 11.63 22.70; H207 2.90 9.00 22.10; H208 2.58 10.73 21.86; H209 2.84 10.09 23.50; H210 4.34 12.33 22.13; H211 6.00 11.80 22.45; H212 4.81 11.76 23.77; C213 8.60 10.10 23.41; N214 7.84 9.17 22.59; C215 8.68 8.05 22.16; H216 7.95 10.85 23.86; H217 9.34 10.61 22.78; H218 9.15 9.61 24.22; H219 9.06 7.45 23.00; H220 8.12 7.40 21.48; H221 9.54 8.43 21.60"}, "run_times": ["search for the step's paths with the learned potential PET-MAD and D3(BJ) (221 atoms): 12,282 s on 16 vCPUs (Intel Xeon).", "first guesses at the step's saddles with the learned potential PET-MAD and D3(BJ) (221 atoms): 1,508 s on 16 vCPUs (AMD EPYC).", "searches for saddles and their ends with a learned potential, and not DFT, 3 runs (221 atoms): 44 to 570 s each on one shared H100.", "turning groups about their bonds, with no energies: 5 s on 4 vCPUs (AMD EPYC).", "relaxations with a learned potential, and not DFT, 2 runs (211 to 221 atoms): 35 to 60 s each on one shared H100.", "checks of the proposed structures with the learned potential PET-MAD and D3(BJ), 2 runs (221 atoms): 91 to 577 s each on 8 vCPUs (Intel Xeon).", "r²SCAN+rVV10 relaxation in our DFT code, with the learned potential PET-MAD choosing the steps, 11 runs (180 to 221 atoms): 66 to 513 s each on 16 vCPUs (AMD EPYC, Intel Xeon).", "r²SCAN+rVV10 single point in our DFT code, with a search for lower electronic states, 15 runs (180 to 221 atoms): 106 to 691 s each on 16 vCPUs (AMD EPYC, Intel Xeon, Intel Xeon 6975P-C).", "r²SCAN+rVV10 relaxation of a molecule in our DFT code, with the learned potential PET-MAD choosing the steps (41 atoms): 99 s on 16 vCPUs (Intel Xeon).", "r²SCAN+rVV10 single point of a molecule in our DFT code, with a search for lower electronic states (41 atoms): 117 s on 16 vCPUs (Intel Xeon).", "r²SCAN+rVV10 search for saddles and their ends in our DFT code, with the learned potential PET-MAD choosing the steps, 2 runs (221 atoms): 1,096 to 3,115 s each on 16 vCPUs (AMD EPYC, Intel Xeon).", "search for the lowest product with the learned potential PET-MAD and D3(BJ) (221 atoms): 1,076 s on 16 vCPUs (AMD EPYC).", "r²SCAN+rVV10 relaxation of a molecule in our DFT code, with the learned potential PET-MAD choosing the steps, 4 runs (10 atoms): 21 to 64 s each on 8 vCPUs (AMD EPYC, Intel Xeon).", "r²SCAN+rVV10 single point of a molecule in our DFT code, with a search for lower electronic states, 4 runs (10 atoms): 19 to 100 s each on 8 vCPUs (AMD EPYC, AMD EPYC 9755, Intel Xeon).", "rev-vdW-DF2 single point in our DFT code, with a search for lower electronic states, 2 runs (180 to 211 atoms): 101 to 249 s each on 16 vCPUs (AMD EPYC, Intel Xeon).", "RPBE single point in our DFT code, with a search for lower electronic states, 2 runs (180 to 211 atoms): 91 to 207 s each on 16 vCPUs (AMD EPYC, Intel Xeon).", "HSE06-D3(BJ) single point in our DFT code, with a search for lower electronic states (211 atoms): 23 s on one H100.", "rev-vdW-DF2 single point of a molecule in our DFT code, with a search for lower electronic states (41 atoms): 41 s on 16 vCPUs (Intel Xeon).", "RPBE single point of a molecule in our DFT code, with a search for lower electronic states (41 atoms): 28 s on 16 vCPUs (Intel Xeon).", "HSE06-D3(BJ) single point of a molecule in our DFT code, with a search for lower electronic states (41 atoms): 17 s on one H100.", "rev-vdW-DF2 single point of a molecule in our DFT code, with a search for lower electronic states, 2 runs (10 atoms): 12 to 15 s each on 8 vCPUs (AMD EPYC).", "RPBE single point of a molecule in our DFT code, with a search for lower electronic states, 2 runs (10 atoms): 8 to 9 s each on 8 vCPUs (AMD EPYC).", "HSE06-D3(BJ) single point of a molecule in our DFT code, with a search for lower electronic states, 2 runs (10 atoms): 18 to 19 s each on 8 vCPUs (AMD EPYC).", "HSE06-D3(BJ) single point in our DFT code, with a search for lower electronic states (180 atoms): 17 s on one H200.", "rev-vdW-DF2 single points on 3 structures in our DFT code, with a search for lower electronic states, 2 runs (221 atoms): 643 to 681 s each on 16 vCPUs (Intel Xeon).", "RPBE single points on 3 structures in our DFT code, with a search for lower electronic states, 2 runs (221 atoms): 222 to 820 s each on 16 vCPUs (AMD EPYC, Intel Xeon).", "HSE06-D3(BJ) single points on 3 structures in our DFT code, with a search for lower electronic states, 2 runs (221 atoms): 61 to 72 s each on one H100.", "r²SCAN+rVV10 force constants by finite differences in our DFT code, 9 runs (41 to 221 atoms): 516 to 3,468 s each on 16 vCPUs (AMD EPYC, Intel Xeon).", "r²SCAN+rVV10 force constants by finite differences in our DFT code, 2 runs (10 atoms): 160 to 179 s each on 8 vCPUs (AMD EPYC)."]}